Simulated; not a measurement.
{"reaction": "[Hg(C₃H₄N₂)(H₂O)₅]²⁺ ⇌ [Hg(C₃H₄N₂)(OH)(H₂O)₂]⁺ + 2 H₂O + H⁺", "what": "Loss of a proton from Hg(II) with 1 × imidazole, at a net charge of +2", "ligand": {"name": "imidazole", "as_a_neutral_molecule": "C₃H₄N₂", "SMILES_without_its_movable_protons,_and_with_its_donors_numbered": "c1c[n-:1]c[n:2]1"}, "about": "An equilibrium in water at 25 °C and infinite dilution, of the sort that decides what wet etches, cleans and polishes dissolve and keep in solution. A complex here has one central atom, and is given in its lowest form found, with whatever number of bound waters that has. Ions and ligands are crossed to fill series, so many of these species would really precipitate, polymerise or react further, or form too slowly to be seen, and none of that is considered.", "series": ["Loss of a proton from M(II) with 1 × imidazole, at a net charge of +2", "Loss of a proton from Hg(II) with 1 × L, at a net charge of +2", "Loss of a proton from Hg(II) with n × imidazole, at a net charge of +2", "Loss of a proton from Hg(II) with 1 × imidazole, at a net charge of q"], "method": {"solvent": "There are two models of the water, both inside a continuum. The fuller one gives each solute 12 explicit outer waters, beyond any that are bound to its centre. The other has no outer waters. The continuum has no hydrogen bonds, and hydrates small or highly charged ions too weakly, so without outer waters a reaction that neutralises charge is often too favourable by many powers of ten.", "structures": "The learned potential OrbMol-v2, with a cheap continuum and corrections from DFT, searched the number of bound waters, the donors, the protons' places, the shape and the conformation. The lowest forms were then relaxed in B3LYP-D4 by PySCF, in C-PCM water with SMD's radii, with def2-SVP on H to F, def2-TZVP on heavier atoms (less the main groups' f functions), and diffuse functions on N, chalcogens and halogens. They were ranked by their free energy in ωB97M-V, the main method, less 8 kJ/mol for each bound water, which is our estimate of its gain from outer waters. The lowest was given outer waters, as were any close second and any likely form with one or two more bound waters, which may last only among outer ones. The lowest of those was then taken, by that method and the potential's vibrations, or by DFT's own where those were in doubt. It's used in every method. The model with no outer waters uses the form from which that cluster was begun, which needn't be its own lowest. Except under its clusters, a species is described below as it is with no outer waters.", "outer_waters": "The learned potential searched about 250 arrangements of the outer waters on that form, and B3LYP-D4 relaxed the whole of the likeliest cluster in which the solute keeps its protons and ligands. Its vibrations are from one-sided differences of DFT's forces, less the potential's estimate of their anharmonic error. A solute X has the chemical potential of X(H₂O)₁₂, less that of (H₂O)₁₂ at a twelfth of the liquid's concentration. One minimum so stands for the liquid's many arrangements. Bound waters may come off as it relaxes, which leaves more than 12 outer ones, and those further ones are subtracted at water's own chemical potential. The solute's conformation isn't searched again among the waters, so it may keep an inner hydrogen bond that they would really open. A free ligand, or an ion with only water's ligands, usually has the mean of two or three independent searches. Any CCSD(T) value with outer waters is ωB97M-V's, plus what CCSD(T) changes in the reaction without them, in which each proton is for this counted as H₃O⁺ less H₂O. There is none if a species has another form among the waters.", "free_energies": "All methods share the terms for nuclear motion: a rigid rotor with B3LYP-D4's unscaled harmonic vibrations, from differences of its forces, with Grimme's free-rotor entropy for modes under about 100 cm⁻¹. Small imaginary wavenumbers, which waters' nearly free turns often give, count as real. The terms include the spin's multiplicity and the symmetry number, which for a complex and its clusters is that of its donors on the nearest ideal polyhedron, halved if it's chiral and its ligand isn't. A linear complex has the whole molecule's, if that is larger. Other forms, conformers and orbital degeneracy aren't counted. Solutes are at 1 mol/L, and water is the pure liquid.", "energies": "Final energies are single points by PySCF, in the def2-TZVPD basis with density fitting, in SMD's continuum of water at 25 °C, with SMD18's radii for Br and I and at least 2 Å for each metal. Elements past Kr have def2's scalar-relativistic core potentials, and there is no other relativity, no spin–orbit coupling and no counterpoise correction. The second continuum is C-PCM, with 1.2 times the van der Waals radii (1.32 Å for H, and at least 2.4 Å for metals) and no surface tensions. The values in a vacuum are on the same structures. There most ions with two or more negative charges don't bind their last electrons, which only the basis holds in. CCSD(T) is a composite estimate of its basis limit in a vacuum, with ωB97M-V's solvation energy added: Hartree–Fock in quadruple zeta, MP2's correlation extrapolated from triple and quadruple zeta (both by PySCF), and Psi4's DLPNO-CCSD(T) less its local MP2 in triple zeta, with its normal cut-offs, but for a tight one on pairs and looser ones on triples. The bases are jun-cc-pV(n+d)Z for H, B to F and Al to Cl, cc-pwCVnZ for the d block, and aug-cc-pwCVnZ less its highest diffuse shell for the heavier p block, with core potentials from Cu on. The d block's outer cores and the heavier p block's d shells are correlated, and other cores are frozen. On 14 small reactions of ours, the local approximation was 0.014 eV (0.6% of their mean size) from canonical CCSD(T) on average, and at most 0.04 eV (3%), and bound every complex a little too weakly.", "water": "With outer waters, a water molecule's chemical potential is the step from (H₂O)₁₂ to (H₂O)₁₃, by the means of about 16 searches of each. Without them, it's that of one molecule in the continuum, at 55.34 mol/L.", "protons": "With outer waters, the proton's chemical potential is calculated, as the step from (H₂O)₁₂ to H⁺(H₂O)₁₂. Without them it isn't calculated: its hydration free energy is −1112.5 kJ/mol, which Tissandier and colleagues derived from measurements (as given by Kelly, Cramer and Truhlar, J. Phys. Chem. B 111, 408).", "properties": "Charges, spins and Wiberg's bond orders are of ωB97M-V's orbitals in SMD, in intrinsic atomic orbitals that are built on the free atoms' Hartree–Fock orbitals. The frontier levels are that calculation's too, where the lowest empty one is often a diffuse state, and the dipole is about the centre of mass.", "tests": "Of 464 species that were searched again with twice the starts, 13 came out over 14 kJ/mol lower with outer waters, which is 2.5 powers of ten in a constant, and 13 as much higher. The largest fall was 25 kJ/mol. Of 925 searches of outer waters on ions that had several, 1 ended over 25 kJ/mol above their middle one, or the lower of two. Such a stray is left out, but wouldn't be noticed in a complex with a ligand, which nearly always has only one. In 189 reactions with no outer waters, ωB97M-V/def2-QZVPPD was 2.9 kJ/mol from the main method on average (4.2% of their free energies' mean size). In 189 reactions with no outer waters, ωB97M-V by Psi4 was 0.9 kJ/mol from the main method on average (1.3% of their free energies' mean size).", "runs": "The runs below include those on rival forms, whose warnings needn't apply to the forms that are used."}, "results": [{"model": "with 12 outer waters", "equation": "[Hg(C₃H₄N₂)(H₂O)₅]²⁺ ⇌ [Hg(C₃H₄N₂)(OH)(H₂O)₂]⁺ + 2 H₂O + H⁺", "known_error": "Against 183 pKa values of complexes and oxoacids that were measured, or follow from measured constants, ωB97M-V's values with 12 outer waters were 1.6 powers of ten off on average (26% of their mean size), with a mean error of −0.3. The other methods' average misses were: PBE0-D3(BJ) 2.2, r²SCAN-D4 2.6, CCSD(T) 2.1 (on 81). Between like-charged cases that differ only in the ion or the ligand, the 1548 changes were off by 55% of their measured mean size, and 90% of the 1221 of a power of ten or more had the right sign. Within one oxidation state, the 563 changes were off by 80% of their measured mean size, and 85% of the 362 of a power of ten or more had the right sign. The check of ωB97M-V, whose marks were 2 powers of ten, 50% and 85%, was missed. For the 27 with this case's charges, the mean error was −0.4, with a standard deviation of 1.6. For the 3 with this ion, the mean error was +0.3. Too few have this ligand to give an error for those.", "scatter": "Independent searches of one solute's outer waters scatter by about 6 kJ/mol, which here is a standard deviation of about 1.4 in the value.", "pKa": {"ωB97M-V": 3.7, "PBE0-D3(BJ)": -0.7, "r²SCAN-D4": 0.0}, "agreement": "The 3 methods differ in sign, and span 4.4, or 119% of ωB97M-V's value. They share the structures and the model of the water, whose errors aren't in that spread."}, {"model": "with no outer waters", "equation": "[Hg(C₃H₄N₂)(H₂O)₅]²⁺ ⇌ [Hg(C₃H₄N₂)(OH)(H₂O)]⁺ + 3 H₂O + H⁺", "known_error": "Against 184 pKa values of complexes and oxoacids that were measured, or follow from measured constants, ωB97M-V's values with no outer waters were 3.7 powers of ten off on average (61% of their mean size), with a mean error of −1.6. The other methods' average misses were: PBE0-D3(BJ) 3.7, r²SCAN-D4 3.6, LC-ωPBE-D3(BJ) 3.8, CCSD(T) 4.3 (on 98). Between like-charged cases that differ only in the ion or the ligand, the 1583 changes were off by 91% of their measured mean size, and 87% of the 1256 of a power of ten or more had the right sign. Within one oxidation state, the 564 changes were off by 118% of their measured mean size, and 85% of the 363 of a power of ten or more had the right sign. The check of ωB97M-V, whose marks were 2 powers of ten, 50% and 85%, was missed. For the 27 with this case's charges, the mean error was −3.1, with a standard deviation of 2.6. For the 3 with this ion, the mean error was −1.8. Too few have this ligand to give an error for those.", "pKa": {"ωB97M-V": -5.3, "PBE0-D3(BJ)": -5.5, "r²SCAN-D4": -4.8, "LC-ωPBE-D3(BJ)": -5.3, "CCSD(T)": -8.3}, "agreement": "The 5 methods agree in sign, and span 3.5, or 66% of ωB97M-V's value. They share the structures and the model of the water, whose errors aren't in that spread.", "in_another_continuum": {"ωB97M-V in C-PCM": -4.2}}], "free_energy's_parts_kJ_per_mol": {"ωB97M-V energy in a vacuum": 797.0, "ωB97M-V SMD solvation": 410.8, "the protons' cited hydration": -1112.5, "B3LYP-D4 nuclear motion, with spin and symmetry": -125.5, "total with no outer waters": -30.2, "ωB97M-V change to the model with outer waters": 51.3, "total with 12 outer waters": 21.1}, "species": [{"species": "[Hg(C₃H₄N₂)(H₂O)₅]²⁺", "spin": "singlet", "coordination_number": 6, "shape": "distorted octahedral", "opposite_each_other": ["H₂O and H₂O", "H₂O and H₂O", "H₂O and ring N of C₃H₄N₂"], "bonds_to_the_centre": [{"donor": "ring N of C₃H₄N₂", "B3LYP-D4_lengths_Å": [2.128], "ωB97M-V_bond_orders": [0.36]}, {"donor": "H₂O", "B3LYP-D4_lengths_Å": [2.258, 2.566, 2.584, 2.586, 2.601], "ωB97M-V_bond_orders": [0.19, 0.06, 0.06, 0.06, 0.06]}], "ωB97M-V_charges_e": {"Hg": 1.47, "C₃H₄N₂": 0.25, "H₂O, on average": 0.06}, "the_ligands'_movable_protons_are_on": {"ring N": 1}, "most_positive_proton": {"on": "O", "ωB97M-V_charge_e": 0.441, "B3LYP-D4_bond_length_Å": 0.973}, "ωB97M-V_levels_eV": {"highest filled": -9.608, "lowest empty": 0.014}, "ωB97M-V_dipole_D": 2.48, "ωB97M-V_SMD_solvation_energy_kJ_per_mol": -796.7, "CCSD_T1_diagnostic": 0.0123, "B3LYP-D4_zero_point_energy_kJ_per_mol": 501.9, "symmetry_number": 4, "searched": {"relaxations by the learned potential": 176, "constitutions ranked by DFT": 12, "forms that DFT began to relax": 9}, "other_forms": [{"form": "[Hg(C₃H₄N₂)(H₂O)₃]²⁺", "spin": "singlet", "shape": "seesaw", "donors": {"ring N of C₃H₄N₂": 1, "H₂O": 3}, "the_ligands'_movable_protons_are_on": {"ring N": 1}, "free_energy_above_it_with_no_outer_waters_kJ_per_mol": {"ωB97M-V": -4.2, "PBE0-D3(BJ)": -8.2, "r²SCAN-D4": 0.5, "LC-ωPBE-D3(BJ)": -12.8}}, {"form": "[Hg(C₃H₄N₂)(H₂O)₂]²⁺", "spin": "singlet", "shape": "T-shaped", "donors": {"ring N of C₃H₄N₂": 1, "H₂O": 2}, "the_ligands'_movable_protons_are_on": {"ring N": 1}, "free_energy_above_it_with_no_outer_waters_kJ_per_mol": {"ωB97M-V": 3.6, "PBE0-D3(BJ)": -4.0, "r²SCAN-D4": 9.4, "LC-ωPBE-D3(BJ)": -9.3}}, {"form": "[Hg(C₃H₄N₂)(H₂O)]²⁺", "spin": "singlet", "shape": "linear", "donors": {"ring N of C₃H₄N₂": 1, "H₂O": 1}, "the_ligands'_movable_protons_are_on": {"ring N": 1}, "free_energy_above_it_with_no_outer_waters_kJ_per_mol": {"ωB97M-V": 10.3, "PBE0-D3(BJ)": 0.3, "r²SCAN-D4": 18.0, "LC-ωPBE-D3(BJ)": -6.1}}], "B3LYP-D4_harmonic_wavenumbers_cm⁻¹": "24i 14i 25 28 31 39 40 48 54 71 86 92 94 117 128 146 158 162 178 193 200 235 314 324 340 351 354 369 382 394 402 551 622 646 654 685 763 860 894 930 964 1075 1099 1138 1209 1283 1374 1459 1541 1566 1571 1573 1573 1576 1582 3280 3291 3298 3586 3713 3754 3757 3758 3759 3791 3833 3834 3836 3838", "B3LYP-D4_atoms_Å": "Hg 0.000 0.000 0.000; C -0.858 0.268 -4.207; C -0.445 0.801 -3.015; N -0.523 -0.192 -2.054; C -0.969 -1.300 -2.644; N -1.179 -1.047 -3.946; H -0.951 0.700 -5.199; H -0.107 1.805 -2.779; H -1.142 -2.260 -2.165; O 1.356 2.179 -0.300; O -1.425 -1.979 0.861; O -1.804 1.600 0.975; O 2.021 -1.574 0.152; O 0.585 0.316 2.158; H -1.523 -1.725 -4.625; H 1.914 2.104 -1.090; H 1.984 2.259 0.436; H -1.971 -1.663 1.599; H -0.828 -2.630 1.264; H -2.686 1.252 0.765; H -1.754 2.442 0.494; H 2.816 -1.054 0.349; H 2.181 -1.937 -0.735; H 0.632 -0.527 2.643; H -0.139 0.817 2.576", "forms_compared_with_outer_waters": {"about": "Each is from its own search, and as DFT left it. Their free energies are by ωB97M-V and the learned potential's vibrations, and are unsure by about 10 kJ/mol. ", "forms": [{"form": "[Hg(C₃H₄N₂)(H₂O)₅]²⁺", "spin": "singlet", "shape": "octahedral", "donors": {"ring N of C₃H₄N₂": 1, "H₂O": 5}, "the_ligands'_movable_protons_are_on": {"ring N": 1}, "free_energy_kJ_per_mol": 0}, {"form": "[Hg(C₃H₄N₂)(H₂O)₃]²⁺", "spin": "singlet", "shape": "seesaw", "donors": {"ring N of C₃H₄N₂": 1, "H₂O": 3}, "the_ligands'_movable_protons_are_on": {"ring N": 1}, "free_energy_kJ_per_mol": 14}]}, "its_clusters_with_outer_waters": [{"hydrogen_bonds_given_to_the_outer_waters": 11, "hydrogen_bonds_taken_from_them": 4, "ωB97M-V_charge_on_them_e": 0.54, "B3LYP-D4_bonds_to_the_centre_Å": {"ring N of C₃H₄N₂": [2.117], "H₂O": [2.162, 2.614, 2.677, 2.695, 2.776]}, "ωB97M-V_chemical_potential_less_that_with_no_outer_waters_kJ_per_mol": -14.9}], "the_first_cluster's_B3LYP-D4_atoms_Å": "Hg 0.000 0.000 0.000; C -1.019 0.046 -4.170; C -0.777 0.678 -2.978; N -0.548 -0.295 -2.023; C -0.645 -1.483 -2.622; N -0.929 -1.306 -3.920; H -1.247 0.437 -5.158; H -0.751 1.736 -2.738; H -0.513 -2.450 -2.144; O 1.848 1.825 -0.981; O -1.517 -2.057 0.548; O -1.676 2.051 0.390; O 2.114 -1.624 -0.399; O 0.595 0.369 2.045; H -1.067 -2.067 -4.614; H 2.217 1.174 -1.620; H 2.416 1.792 -0.174; H -2.098 -1.719 1.266; H -0.862 -2.668 0.941; H -2.453 1.629 -0.044; H -1.267 2.700 -0.232; H 2.836 -1.380 0.223; H 2.357 -1.231 -1.269; H 0.932 -0.461 2.501; H -0.190 0.725 2.554; O 2.675 -0.204 -2.696; H 2.066 -0.302 -3.444; H 3.585 -0.215 -3.082; O -3.265 -0.698 2.147; H -3.969 -1.028 2.752; H -2.792 0.020 2.620; O -0.180 3.629 -1.258; H 0.616 3.048 -1.192; H 0.093 4.485 -0.897; O 3.888 -0.993 1.643; H 3.258 -1.341 2.315; H 4.730 -1.446 1.799; O -1.330 -3.312 -5.850; H -0.589 -3.931 -5.952; H -2.096 -3.879 -5.668; O 1.668 -1.810 3.064; H 1.516 -2.074 3.984; H 1.342 -2.552 2.493; O 0.809 -3.479 1.121; H 1.048 -4.413 1.020; H 1.295 -2.988 0.418; O -5.258 -1.625 3.826; H -5.157 -2.564 4.053; H -6.138 -1.568 3.421; O -3.760 0.415 -0.352; H -3.663 -0.039 0.520; H -3.405 -0.215 -0.999; O 5.206 -0.218 -3.733; H 5.703 0.584 -3.505; H 5.753 -0.946 -3.396; O 3.081 1.673 1.486; H 3.553 0.813 1.525; H 2.202 1.443 1.848; O -1.638 1.412 2.976; H -1.727 1.877 2.105; H -1.699 2.086 3.669"}, {"species": "[Hg(C₃H₄N₂)(OH)(H₂O)]⁺", "spin": "singlet", "coordination_number": 3, "shape": "T-shaped", "opposite_each_other": ["OH and ring N of C₃H₄N₂"], "bonds_to_the_centre": [{"donor": "ring N of C₃H₄N₂", "B3LYP-D4_lengths_Å": [2.053], "ωB97M-V_bond_orders": [0.39]}, {"donor": "OH", "B3LYP-D4_lengths_Å": [1.997], "ωB97M-V_bond_orders": [0.47]}, {"donor": "H₂O", "B3LYP-D4_lengths_Å": [2.751], "ωB97M-V_bond_orders": ["under 0.03"]}], "ωB97M-V_charges_e": {"Hg": 1.34, "C₃H₄N₂": 0.28, "OH": -0.65, "H₂O": 0.02}, "the_ligands'_movable_protons_are_on": {"ring N": 1}, "most_positive_proton": {"on": "O", "ωB97M-V_charge_e": 0.42, "B3LYP-D4_bond_length_Å": 0.97}, "ωB97M-V_levels_eV": {"highest filled": -9.696, "lowest empty": 0.397}, "ωB97M-V_dipole_D": 11.69, "ωB97M-V_SMD_solvation_energy_kJ_per_mol": -293.5, "CCSD_T1_diagnostic": 0.0144, "B3LYP-D4_zero_point_energy_kJ_per_mol": 286.2, "symmetry_number": 1, "searched": {"relaxations by the learned potential": 176, "constitutions ranked by DFT": 14, "forms that DFT began to relax": 9}, "other_forms": [{"form": "[Hg(C₃H₄N₂)(OH)]⁺", "spin": "singlet", "shape": "linear", "donors": {"ring N of C₃H₄N₂": 1, "OH": 1}, "the_ligands'_movable_protons_are_on": {"ring N": 1}, "free_energy_above_it_with_no_outer_waters_kJ_per_mol": {"ωB97M-V": -3.3, "PBE0-D3(BJ)": -5.2, "r²SCAN-D4": -1.7, "LC-ωPBE-D3(BJ)": -6.3}}], "B3LYP-D4_harmonic_wavenumbers_cm⁻¹": "11 36 67 85 87 112 135 194 231 255 262 280 562 627 647 692 762 871 898 922 929 976 1077 1101 1140 1218 1286 1371 1465 1546 1571 1590 3283 3296 3301 3585 3763 3768 3843", "B3LYP-D4_atoms_Å": "Hg 0.000 0.000 0.000; C 0.645 -3.459 2.341; C 0.529 -2.815 1.139; N 0.270 -1.478 1.400; C 0.230 -1.315 2.725; N 0.453 -2.498 3.310; H 0.843 -4.498 2.586; H 0.610 -3.200 0.126; H 0.046 -0.382 3.252; O -0.276 1.288 -1.502; O -0.028 1.913 1.976; H -0.137 2.177 -1.137; H 0.872 1.976 2.332; H 0.476 -2.652 4.318; H -0.172 2.765 1.535", "forms_compared_with_outer_waters": {"about": "Each is from its own search, and as DFT left it. Their free energies are by ωB97M-V and the learned potential's vibrations, and are unsure by about 10 kJ/mol. ", "forms": [{"form": "[Hg(C₃H₄N₂)(OH)(H₂O)₂]⁺", "spin": "singlet", "shape": "seesaw", "donors": {"ring N of C₃H₄N₂": 1, "OH": 1, "H₂O": 2}, "the_ligands'_movable_protons_are_on": {"ring N": 1}, "free_energy_kJ_per_mol": 0}, {"form": "[Hg(C₃H₄N₂)(OH)(H₂O)]⁺", "spin": "singlet", "shape": "T-shaped", "donors": {"ring N of C₃H₄N₂": 1, "OH": 1, "H₂O": 1}, "the_ligands'_movable_protons_are_on": {"ring N": 1}, "free_energy_kJ_per_mol": 8}]}, "its_clusters_with_outer_waters": [{"its_form_in_this_cluster": {"form": "[Hg(C₃H₄N₂)(OH)(H₂O)₂]⁺", "spin": "singlet", "shape": "seesaw", "donors": {"ring N of C₃H₄N₂": 1, "OH": 1, "H₂O": 2}, "the_ligands'_movable_protons_are_on": {"ring N": 1}}, "hydrogen_bonds_given_to_the_outer_waters": 6, "hydrogen_bonds_taken_from_them": 4, "ωB97M-V_charge_on_them_e": 0.09, "B3LYP-D4_bonds_to_the_centre_Å": {"ring N of C₃H₄N₂": [2.064], "OH": [2.024], "H₂O": [2.735, 2.768]}, "ωB97M-V_chemical_potential_less_that_with_no_outer_waters_kJ_per_mol": 2.2}], "the_first_cluster's_B3LYP-D4_atoms_Å": "Hg 0.000 0.000 0.000; C -0.073 -3.660 2.142; C -0.303 -2.918 1.012; N 0.022 -1.603 1.300; C 0.436 -1.553 2.568; N 0.382 -2.779 3.098; H -0.196 -4.721 2.342; H -0.669 -3.221 0.036; H 0.782 -0.667 3.092; O -0.249 1.419 -1.421; O 0.213 1.866 2.033; H 0.112 2.257 -1.042; H 1.020 1.579 2.517; H 0.726 -2.997 4.054; H -0.576 1.521 2.518; O 2.709 0.005 0.379; H 2.851 -0.888 0.768; H 3.306 0.020 -0.403; O -2.086 0.839 3.111; H -1.879 0.038 3.617; H -2.543 0.512 2.295; O -3.298 -0.033 0.814; H -3.214 0.605 0.060; H -4.250 -0.175 0.919; O -2.944 1.676 -1.305; H -1.954 1.648 -1.398; H -3.150 2.594 -1.072; O 3.381 -2.450 1.516; H 4.150 -2.570 0.900; H 2.795 -3.207 1.367; O 0.763 0.747 -3.800; H -0.001 0.550 -4.362; H 0.379 1.011 -2.917; O 3.477 -1.355 4.036; H 4.397 -1.319 4.339; H 3.511 -1.800 3.153; O 1.726 -2.858 5.551; H 2.443 -2.347 5.102; H 2.141 -3.689 5.828; O 2.501 -1.309 -3.520; H 2.031 -2.055 -3.118; H 1.818 -0.594 -3.623; O 2.745 1.164 2.889; H 2.864 0.871 1.957; H 2.956 0.358 3.407; O 4.366 -0.409 -1.790; H 3.715 -0.730 -2.472; H 4.937 0.230 -2.242; O 5.375 -2.519 -0.323; H 6.256 -2.294 0.012; H 5.106 -1.751 -0.883; O 0.690 3.605 0.000; H 0.094 4.369 0.012; H 0.472 3.090 0.814"}], "run_times": ["a search by a learned potential (OrbMol-v2, with a cheap continuum), with single points and forces by B3LYP-D4 in C-PCM water in PySCF, 2 runs (24 to 25 atoms): 392 to 397 s each on 8 vCPUs (AMD EPYC).", "relaxation of the likeliest forms by B3LYP-D4 in C-PCM water, in PySCF, 3 runs (16 to 25 atoms): 94 to 831 s each on 8 vCPUs (AMD EPYC).", "a search by a learned potential (OrbMol-v2, with a cheap continuum), with single points by B3LYP-D4 in C-PCM water in PySCF (3 atoms): 18 s on 8 vCPUs (AMD EPYC).", "relaxation of the likeliest forms by B3LYP-D4 in C-PCM water, in PySCF (3 atoms): 17 s on 4 vCPUs (AMD EPYC).", "vibrations by B3LYP-D4 in C-PCM water, in PySCF, 3 runs (3 to 13 atoms): 5 to 312 s each on 4 vCPUs (AMD EPYC).", "def2-TZVPD single points in PySCF, in four functionals in SMD water, and in ωB97M-V also in C-PCM and a vacuum, 10 runs (3 to 25 atoms): 11 to 705 s each on 4 vCPUs (AMD EPYC, Intel Xeon).", "vibrations by B3LYP-D4 in C-PCM water, in PySCF, 5 runs (15 to 25 atoms): 164 to 725 s each on 16 vCPUs (AMD EPYC, Intel Xeon).", "a search of outer waters by a learned potential (OrbMol-v2, with a cheap continuum), 5 runs (48 to 61 atoms): 1,108 to 1,420 s each on 32 vCPUs (AMD EPYC).", "relaxation with outer waters by B3LYP-D4 in C-PCM water, in PySCF, 5 runs (48 to 61 atoms): 679 to 1,298 s each on 16 vCPUs (AMD EPYC, Intel Xeon).", "def2-TZVPD single points in PySCF, in three functionals in SMD water, 2 runs (55 to 61 atoms): 737 to 876 s each on 32 vCPUs (AMD EPYC).", "vibrations with outer waters by B3LYP-D4 in C-PCM water, in PySCF, 5 runs (54 to 61 atoms): 2,133 to 2,841 s each on 32 vCPUs (AMD EPYC).", "a search for forms with more bound waters by a learned potential (OrbMol-v2, with a cheap continuum), with single points by B3LYP-D4 in C-PCM water in PySCF (21 atoms): 101 s on 8 vCPUs (AMD EPYC).", "def2-TZVPD single points in PySCF, in three functionals in SMD water, 3 runs (48 to 54 atoms): 843 to 1,073 s each on 16 vCPUs (AMD EPYC)."]}